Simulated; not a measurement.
{"formula": "BaSb2Te4", "space_group": "Fdd2", "property": "effective masses", "method": {"name": "r²SCAN+rVV10 without spin–orbit coupling or phonons, as the bare bands' conductivity masses, averaged over each edge's carriers at 300 K", "program": "The DFT code and BoltzTraP2 26.3.1", "known_error": "In our tests against HSE06 with spin–orbit coupling, r²SCAN's mean masses were 8% off for the electrons of 12 semiconductors and 13% off for the holes of nine, which were mostly too light."}, "notes": ["A carrier's mass is the harmonic mean over directions.", "The distance to the next band is the least at one k-point, among the states within 0.1 eV of the edge.", "Spin–orbit coupling on its heavy atoms can change the masses markedly.", "Coordinates of k are in the reciprocal axes of the conventional cell.", "The remaining notes are on the crystal's structure and ground state.", "Without spin–orbit coupling, a narrow gap in r²SCAN+rVV10 of a compound of Sb, Te, Hg or Tl can be too wide as well as too narrow.", "With spin–orbit coupling a gap in r²SCAN+rVV10 is usually too narrow, so it needn't be nearer the real one than the gap without."], "structure": {"cell": {"a": 15.112, "b": 13.908, "c": 9.704}, "sites": [["Ba", "8a", 0, 0, 0], ["Sb", "16b", 0.088, 0.1237, 0.5917], ["Te", "16b", 0.0489, 0.1354, 0.3038], ["Te", "16b", 0.0998, 0.426, 0.169]], "relaxed_in": "r²SCAN+rVV10", "starting_structure": "a calculated one from the Alexandria database"}, "values": {"electron_mass_mₑ": 0.74, "electron_masses_by_direction_mₑ": {"along a": 0.44, "along b": 0.99, "along c": 1.3}, "electron_density_of_states_mass_mₑ": 1.9, "effective_density_of_conduction_states_at_300_K_per_cm3": 6.7e+19, "conduction_bottom_at": "near k = (0.4, 0.28, 0.01)", "distance_to_the_next_conduction_band_eV": 0.11, "hole_mass_mₑ": 1.1, "hole_masses_by_direction_mₑ": {"along c": 0.8, "along b": 1.3, "along a": 1.7}, "hole_density_of_states_mass_mₑ": 1.9, "effective_density_of_valence_states_at_300_K_per_cm3": 6.4e+19, "valence_top_at": "near k = (0, 0, 0.44)", "distance_to_the_next_valence_band_eV": 0.11}, "ground_state": {"method": "r²SCAN+rVV10", "program": "dft", "energy_above_hull_meV_per_atom": 93, "magnetic_order": "none"}, "run_times": {"this_property": ["r²SCAN+rVV10 single point with band energies, 6 runs (14 atoms, 3×3×3 k-mesh): from 14 s (bands at 24 k-points) to 78 s (bands at 266 k-points) on 16 vCPUs, summing to 5.8 min.", "r²SCAN+rVV10 single point with band energies (14 atoms, 3×3×3 k-mesh, bands at 2 k-points): 7 s on 4 vCPUs (AMD EPYC).", "BoltzTraP2, band interpolation and Boltzmann transport (14 atoms, 7 bands, 650 irreducible k-points): 8 s on 4 vCPUs (Intel Xeon).", "Together these used 93 vCPU-minutes."]}}